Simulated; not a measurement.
{"formula": "Ce2NCl2F", "space_group": "Ibam", "property": "electric field gradients and quadrupole couplings", "method": {"name": "r²SCAN+U (U = 1 eV on Ce)", "program": "dft", "known_error": "In our tests on 74 crystals, none a known magnet or with a U, 83 quadrupole couplings lay typically 10% from the measured ones, but small ones can be far off, and in four salts with nearly degenerate d orbitals Fe's Mössbauer splittings were mostly 1.6 to 3 times too large."}, "notes": ["The gradients are for atoms at rest. Vzz is the tensor's principal value of largest size. A coupling is the size of eQVzz/h, for the isotope's tabulated quadrupole moment Q (Stone, IAEA, INDC(NDS)-0833, 2021).", "Spin–orbit coupling is left out, which can move the gradients at and beside Ce. In our tests it moved some heavy elements' by next to nothing, and Bi's in Bi₂Se₃ by over half.", "The gradients are those of the magnetic state, whose order, uneven filling of the orbitals or slight distortion can give a site a gradient or an asymmetry that the structure's symmetry forbids. Where it makes a site's atoms differ, the largest is given. An NQR line leaves out the hyperfine field of that order, which would split it.", "The remaining notes are on the crystal's structure and ground state.", "In our tests on UO₂, CeO₂ and CeF₃, the gap in r²SCAN+U was about 1 to 3 eV too narrow (against the measured gaps in Chen and Kaltsoyannis, J. Phys. Chem. C 126, 11426, 2022; Lukens et al., Chemical Science, 2023; and Itoh et al., Journal of Luminescence, 2009).", "r²SCAN+U can choose the wrong magnetic order, or give one to a crystal that really has none."], "caution": "Some of these results are doubtful; see the notes after them.", "structure": {"cell": {"a": 5.887, "b": 13.796, "c": 5.86}, "sites": [["Ce", "8j", 0.2154, 0.0904, 0], ["N", "4a", 0, 0, 0.25], ["Cl", "8j", 0.2261, 0.3168, 0], ["F", "4b", 0.5, 0, 0.25]], "relaxed_in": "r²SCAN+U (U = 1 eV on Ce)", "starting_structure": "a calculated one, made by putting other elements into a structure from the Materials Project or the Crystallography Open Database and relaxing it with the learned potential PET-OMat"}, "values": {"sites": {"Ce": {"Vzz_1e21_V_per_m2": null}, "N": {"Vzz_1e21_V_per_m2": 0.67, "asymmetry": 0.68, "isotope": "14N", "quadrupole_coupling_size_MHz": 0.333, "highest_NQR_line_MHz": 0.306}, "Cl": {"Vzz_1e21_V_per_m2": -0.95, "asymmetry": 0.98, "isotope": "35Cl", "quadrupole_coupling_size_MHz": 1.87, "highest_NQR_line_MHz": 1.08}, "F": {"Vzz_1e21_V_per_m2": -0.94, "asymmetry": 0.51}}}, "ground_state": {"method": "r²SCAN+U", "program": "dft", "energy_above_hull_meV_per_atom": 0, "magnetic_order": "antiferromagnetic", "kind_of_order_is_decided_in_this_method": false}, "notes_on_the_results": {"notes": ["In 10²¹ V/m², Vzz comes out as +13.1 (asymmetry 0.40) at Ce. That isn't given as a value, since the f shell may be partly filled, and this calculation can't be relied on for which of its orbitals are filled.", "By Löwdin's projections, Cl's p orbital along the axis of Vzz holds 1.83 electrons, and the two across it 1.83 each on average. These counts move charge from anions to cations, so they compare only between sites with like neighbours, and to about 0.03 electron. In our tests an imbalance of under 0.2 electron followed the gradient poorly.", "Where the asymmetry is near 1, Vzz's sign and axis say little.", "The remaining notes are on the crystal's structure and ground state.", "The magnetic order is undecided, since the lowest states are too close to rank with confidence.", "The electrons with a U may settle in several states, and this is the lowest that a search found in this cell."]}, "run_times": {"this_property": ["r²SCAN+U single point with electric field gradients (24 atoms, 80 k-points, spin-polarised): 2.2 min on 16 vCPUs (Intel Xeon).", "r²SCAN+U single point (24 atoms, 80 k-points, spin-polarised): 2.6 min on 16 vCPUs (Intel Xeon).", "Together these used 76 vCPU-minutes."]}}